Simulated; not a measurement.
{"formula": "Ta2Ni3S8", "space_group": "Pbam", "property": "point defect", "of": {"defect": "P on S's site", "site": ["S", "4g", 0.015, 0.8455, 0]}, "method": {"name": "r²SCAN supercell at one k-point, searched from several starting structures in PBEsol, corrected for its size, and set against HSE06's band edges", "program": "VASP 6.6.1, with our DFT code for the band edges and the permittivity, and pydefect 0.10.1 for the correction", "known_error": "Twenty-four acceptors' levels were 0.26 eV from measured ones on average, and mostly too deep; formation energies were 0.5 eV off for Schottky and Frenkel pairs, nearly all in halides, and a like calculation of neutral oxygen vacancies was 0.8 eV off."}, "notes": ["Only the nearest neighbours are listed, so longer bonds may be left out."], "caution": "Some of these results are doubtful; see the notes after them.", "structure": {"cell": {"a": 10.36, "b": 14.264, "c": 3.327}, "sites": [["Ni", "2a", 0, 0, 0], ["Ni", "4g", 0.1484, 0.2681, 0], ["Ta", "4h", 0.1888, 0.8742, 0.5], ["S", "4g", 0.015, 0.8455, 0], ["S", "4g", 0.2122, -0.0002, 0], ["S", "4h", 0.0788, 0.3604, 0.5], ["S", "4h", 0.2321, 0.7086, 0.5]], "relaxed_in": "r²SCAN", "starting_structure": "a measured one from the Crystallography Open Database"}, "values": {"host_band_gap_eV": 1.09, "stable_charges": null, "transition_levels": [{"charges": "0/-1", "above_valence_band_eV": null, "below_conduction_band_eV": null}], "formation_energy_with_fermi_level_at_valence_band_top_eV": {"0": null, "-1": 2.09}, "formation_energy_with_fermi_level_in_mid_gap_eV": null, "growth_for_these_energies": {"favours_the_defect": "most", "chemical_potentials_from_elements_at_0_K_eV": {"P": -0.31, "S": -0.48}, "in_equilibrium_with": ["solid Ta₂NiS₅ from the Materials Project", "solid Ni₅P₄ from the Materials Project", "solid NiP₂ from the Materials Project"]}, "unpaired_electrons": {"0": 1, "-1": 0}}, "ground_state": {"method": "r²SCAN", "program": "our DFT code", "energy_above_hull_meV_per_atom": 0, "magnetic_order": "none"}, "notes_on_the_results": {"notes": ["Charges from +1 to −1 were calculated, in a supercell of 78 atoms whose images lie 10.0 Å apart. There, at one mean-value k-point, away from Γ, VASP relaxed ten defect structures with PBEsol, and then, with r²SCAN, the best at each charge that the defect held. A relaxation stops, often at its first step in the second functional, once it is predicted to gain under 4 meV more in the first or 8 meV in the second, and that gain is counted. One that runs out of steps may have up to 50 meV left. The size correction (after Kumagai and Oba) uses a static permittivity of 12.1 to 17.7 by axis. Of three sites it is on the one that is lowest at a charge of −1, by 0.14 and 0.22 eV in PBEsol. Its other charges were started only there, and on another site its levels may differ. Of the four sites that S has, only three were calculated.", "Aligned by the mean electrostatic potential, HSE06's valence-band top lies 0.41 eV below r²SCAN's, and its conduction-band bottom 0.04 eV below r²SCAN's, whose gap is 0.72 eV with the supercell's settings. These values leave out spin–orbit coupling, which hardly changes the ground state's gap. Unless it is said below, a deep level stays put while those edges move, so its depth changes by that edge's shift.", "It isn't known whether the defect can turn positive.", "At a charge of −1, it has 2 Ni at 2.23 to 2.29 Å and 2 Ta at 2.49 Å, where S had 2 Ni at 2.21 to 2.34 Å and 2 Ta at 2.49 Å. At a charge of 0, with one unpaired electron and 32% of the atoms' spin on one Ni, it has 2 Ni at 2.22 to 2.26 Å and 2 Ta at 2.54 Å, where S had 2 Ni at 2.21 to 2.34 Å and 2 Ta at 2.49 Å.", "The following capture's numbers are only for information, and aren't settled, since the energy of one of its two charges isn't. At a charge of −1 the defect can capture a hole from the valence-band top, which frees 0.67 eV. The atoms then move, by 1.2 amu^½ Å in mass-weighted distance, and give 0.07 eV to phonons, so the emission peaks at 0.60 eV. They relax too little within the cell for the phonons' energy to be told from noise, but by a classical estimate the band is 0.14 eV wide at half its height at 300 K. As it came, that energy is 33 meV, for a Huang–Rhys factor of 2.0, which is only for information. The two states' parabolas cross 1.3 eV up, which is the classical barrier to capture without light. Any error in HSE06's gap passes into these energies. With so little relaxation the barrier can't be told from noise either. In our tests in GaN, this method's emission peaks were 0.15 to 0.9 eV too low.", "This method gives each carrier all of its band edge's move from r²SCAN to HSE06, or none of it, though a carrier may really take a part. Carriers that several atoms near the defect share are given none, which may leave the calculated state too low at a charge of 0. Carriers in a wide orbital are given all of it, which raises the calculated state by 0.8 eV at a charge of +1, and may be too much. So the energy at a charge of +1 or 0 turns on that, and isn't settled. That leaves the list of stable charges and the level (0/−1) unsettled.", "These numbers aren't settled, and are only for information. Counted from the valence-band top, the runs put the level (0/−1) at 0.67 eV. In mid-gap the formation energy came out at 1.42 eV.", "With two or more holes, this defect may have a lower structure than the search found, since the atoms around it can then bond or move in more ways than were tried. So the values that this is likeliest to change aren't given, and the others are for the structures that were found.", "The remaining notes are on the crystal's structure and ground state.", "At its size, the gap in r²SCAN is typically 20 to 40% too narrow, by our tests, and can be under half the real one."]}, "run_times": {"this_property": ["Our DFT code, HSE06 single point with band energies (26 atoms, 32 k-points, bands at 6 k-points): 5.5 min on 32 vCPUs (AMD EPYC).", "Our DFT code, HSE06 single point (26 atoms, 32 k-points): 3.2 min on 32 vCPUs (AMD EPYC).", "Our DFT code, r²SCAN single point with band energies (26 atoms, 40 k-points, bands at 4 k-points): 34 s on 4 vCPUs (AMD EPYC).", "Our DFT code, r²SCAN DFPT Γ-point phonons, permittivity and Born charges with their ground state (26 atoms, 60 k-points, 144-point k-mesh for the density and further k-points of its own for the field's response): 17 s on one H100 GPU.", "pydefect, finite-size charge corrections, 17 runs: 2 to 5 s each on 4 vCPUs (AMD EPYC), summing to 55 s.", "Its runs, timed or not, include those on the perfect crystal, and any on an element, but not those behind its hull of competing phases."]}}